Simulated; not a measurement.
{"formula": "Al2CrO5", "space_group": "C2/c", "property": "effective masses", "method": {"name": "r²SCAN+U without spin–orbit coupling or phonons, as the bare bands' conductivity masses, averaged over each edge's carriers at 300 K", "program": "The DFT code and BoltzTraP2 26.3.1"}, "notes": ["A carrier's mass is the harmonic mean over directions.", "The distance to the next band is the least at one k-point, among the states within 0.1 eV of the edge.", "A density-of-states mass is that of one band with both spins which would hold as many carriers.", "The moments are held in their order, which a real crystal may have lost at 300 K. Another order, even of nearly the same energy, can halve or double a heavy mass.", "These masses can depend strongly on the U, and with the same U two codes differed by a quarter in one of our tests. Real carriers in such a crystal may hop as small polarons, which are left out.", "Coordinates of k are in the reciprocal axes of the conventional cell.", "The remaining notes are on the crystal's structure and ground state.", "r²SCAN+U can choose the wrong magnetic order, or give one to a crystal that really has none."], "caution": "Some of these results are doubtful; see the notes after them.", "values": {"electron_mass_mₑ": 3.5, "electron_masses_by_direction_mₑ": {"at 8° from a": 1.7, "along b": 6.9, "at 8° from the normal to the ab plane": 7.5}, "electron_density_of_states_mass_mₑ": 4.5, "effective_density_of_conduction_states_at_300_K_per_cm3": 2.4e+20, "conduction_bottom_at": "near k = (0.17, 0, 0.34)", "distance_to_the_next_conduction_band_of_its_spin_eV": 0.0, "distance_to_the_conduction_bottom_of_the_other_spin_eV": 1.79, "hole_mass_mₑ": 3.5, "hole_masses_by_direction_mₑ": {"along b": 2.0, "at 6° from c": 3.3, "at 6° from the normal to the bc plane": 18}, "hole_density_of_states_mass_mₑ": 5.4, "effective_density_of_valence_states_at_300_K_per_cm3": 3.2e+20, "valence_top_at": "near k = (0.42, 0.48, −0.36)", "distance_to_the_next_valence_band_of_its_spin_eV": 0.01, "distance_to_the_valence_top_of_the_other_spin_eV": 0.65}, "structure": {"cell": {"a": 9.45, "b": 4.896, "c": 6.751, "beta": 111.66}, "sites": [["Al", "8f", 0.1286, 0.4882, 0.2156], ["Cr", "4a", 0, 0, 0], ["O", "4e", 0, 0.8012, 0.25], ["O", "8f", 0.0843, 0.3472, 0.4467], ["O", "8f", 0.1882, 0.1505, 0.1543]], "relaxed_in": "r²SCAN+U (U = 1 eV on Cr)", "starting_structure": "a calculated one from the Alexandria database"}, "ground_state": {"method": "r²SCAN+U", "program": "dft", "energy_above_hull_meV_per_atom": 50, "magnetic_order": "ferromagnetic", "kind_of_order_is_decided_in_this_method": false}, "notes_on_the_results": {"notes": ["The gap of these bands, 0.63 eV, is well under HSE06's, 2.12, but HSE06 can overstate the gaps of such compounds, so either may be the nearer.", "The remaining notes are on the crystal's structure and ground state.", "The magnetic order is undecided, since the lowest states are too close to rank with confidence.", "The gap depends on the order: in r²SCAN+U and on the same k-points, another state, with opposed spins and no net moment, has a gap that is 0.25 eV wider.", "In our tests on oxides of tetravalent or pentavalent Cr, so narrow a gap in r²SCAN with a U was typically a quarter of HSE06's. So it may be several times too narrow, though the only one that we could set against measurement was too wide."], "on_the_method": {"known_error": "We have no test on magnets or on bands as narrow as its electrons' and holes', whose masses depend strongly on the functional and the U, and whose real carriers often hop as small polarons."}}, "run_times": {"this_property": ["r²SCAN+U single point with band energies, 6 runs (16 atoms, 288 k-points, spin-polarised): from 12 s (bands at 1 k-point) to 29 s (bands at 320 k-points) on 16 vCPUs (AMD EPYC), summing to 2.0 min.", "BoltzTraP2, band interpolation and Boltzmann transport (16 atoms, 5 bands, 617 irreducible k-points): 10 s on 4 vCPUs (Intel Xeon).", "Together these used 32 vCPU-minutes."]}}